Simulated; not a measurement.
{"formula": "Bi2TeSeBr2", "space_group": "P3m1", "property": "band gap", "method": {"name": "HSE06, without phonons or spin–orbit coupling, but for the values that name the coupling", "program": "dft", "known_error": "In our tests on 56 compounds of Tl, Pb or Bi, HSE06 without spin–orbit coupling missed the measured gap by 0.5 eV on average, and was usually too wide."}, "notes": ["HSE06's band edges were sought on its k-mesh, at points where the ground state's bands lie at or near their edges, and where its own levels pointed to a narrower gap. So a place that symmetry doesn't fix is usually taken from those bands, and is only rough.", "The change that spin–orbit coupling makes to the gap is from HSE06 made self-consistent with it.", "The gap with the coupling is the one to compare with measurement.", "In our tests on 16 gaps under 4 eV, HSE06 with the coupling was 0.2 eV narrower than measured on average, and it can be 1 eV narrower in an ionic crystal.", "Coordinates of k are in the reciprocal axes of the conventional cell.", "The remaining notes are on the crystal's structure and ground state.", "The ground state's two gaps alone don't show whether spin–orbit coupling has inverted the bands."], "values": {"band_gap_eV": 1.54, "gap_type": "indirect", "valence_top_at": "near k = (0.07, 0, 0)", "conduction_bottom_at": "Γ", "least_direct_gap_eV": 1.6, "least_direct_gap_at": "Γ", "band_gap_with_spin_orbit_eV": 0.57, "gap_type_with_spin_orbit": "indirect, but nearly direct", "least_direct_gap_with_spin_orbit_eV": 0.58}, "structure": {"cell": {"a": 4.204, "c": 13.073}, "sites": [["Bi", "1a", 0, 0, 0], ["Bi", "1b", "1/3", "2/3", 0.4808], ["Te", "1a", 0, 0, 0.6167], ["Se", "1b", "1/3", "2/3", 0.1145], ["Br", "1c", "2/3", "1/3", 0.3358], ["Br", "1c", "2/3", "1/3", 0.8541]], "relaxed_in": "r²SCAN+rVV10", "starting_structure": "a calculated one from the Open Quantum Materials Database"}, "ground_state": {"method": "r²SCAN+rVV10", "program": "dft", "energy_above_hull_meV_per_atom": 9, "band_gap_eV": 1.25, "band_gap_with_spin_orbit_eV": 0.42, "magnetic_order": "none"}, "notes_on_the_results": {"notes": ["At their nearest, the two edges' k-points lie 0.12 Å⁻¹ apart."]}, "run_times": {"this_property": ["HSE06 single point with band energies (6 atoms, 98 k-points, bands at 1 k-point): 35 s on 16 vCPUs (Intel Xeon).", "HSE06+SOC single point with band energies (6 atoms, 98 k-points, bands at 3 k-points): 8.0 min on 16 vCPUs (Intel Xeon).", "Together these used 2.3 vCPU-hours."]}}